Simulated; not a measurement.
{"formula": "SrMg2Ga2N4", "space_group": "Cm", "property": "dielectric response", "method": {"name": "r²SCAN perturbation theory, at 0 K", "program": "dft", "known_error": "In our tests against measurements, in r²SCAN, electronic permittivities of main-group and closed-shell compounds were typically 4% too high (65 crystals), and static ones under 20 were 4% off (85, mostly measured at room temperature)."}, "notes": ["The indices and the reflectance, at normal incidence, hold well below the gap and above the vibrations, and the polarisability is by Clausius and Mossotti's relation. A single permittivity is a mean over directions, and the single index and the reflectance follow from the mean electronic permittivity. The principal indices are listed lowest first, and the birefringence is their spread.", "Tensors have x along a and y in the plane of a and b, and a Born tensor is that of the atom at its site's listed position, with a row for each direction of the field. An element's sites are numbered in the structure's order.", "The listed frequencies are harmonic, at Γ and transverse, with each degenerate set given once. Stability away from Γ wasn't calculated.", "The static permittivity is for a cell that keeps its shape, so it leaves out any part from a piezoelectric strain.", "The remaining notes are on the crystal's structure and ground state.", "The gap in r²SCAN is typically 20 to 30% too narrow, by our tests."], "caution": "Some of these results are doubtful; see the notes after them.", "structure": {"cell": {"a": 11.745, "b": 3.339, "c": 8.31, "beta": 134.86}, "sites": [["Sr", "2a", 0, 0, 0], ["Mg", "2a", 0.1823, 0, 0.5488], ["Mg", "2a", 0.6424, 0, 0.8178], ["Ga", "2a", 0.3727, 0, 0.1779], ["Ga", "2a", 0.8181, 0, 0.4563], ["N", "2a", 0.2605, 0, 0.8577], ["N", "2a", 0.4048, 0, 0.6373], ["N", "2a", 0.5976, 0, 0.3474], ["N", "2a", 0.785, 0, 0.1925]], "relaxed_in": "r²SCAN", "starting_structure": "a calculated one from the Materials Project"}, "values": {"static_permittivity": 15.9, "electronic_permittivity": 5.47, "ionic_permittivity": 10.4, "refractive_index": 2.34, "principal_refractive_indices": [2.317, 2.338, 2.363], "birefringence": 0.046, "reflectance_below_the_gap": 0.161, "electronic_polarisability_Å3_per_formula_unit": 16.5, "static_permittivity_tensor": [[15.7, 0, 0.8], [0, 16.4, 0], [0.8, 0, 15.5]], "electronic_permittivity_tensor": [[5.58, 0, 0.03], [0, 5.47, 0], [0.03, 0, 5.37]], "born_charges_e": [{"site": "Sr", "mean": 2.68, "tensor": [[2.71, 0, 0.03], [0, 2.61, 0], [-0.08, 0, 2.71]]}, {"site": "Mg1", "mean": 1.72, "tensor": [[1.69, 0, -0.05], [0, 1.59, 0], [-0.28, 0, 1.89]]}, {"site": "Mg2", "mean": 1.72, "tensor": [[1.6, 0, 0.07], [0, 1.61, 0], [0.28, 0, 1.96]]}, {"site": "Ga1", "mean": 2.53, "tensor": [[2.5, 0, 0.3], [0, 2.69, 0], [-0.01, 0, 2.41]]}, {"site": "Ga2", "mean": 2.63, "tensor": [[2.96, 0, -0.21], [0, 2.79, 0], [0.08, 0, 2.13]]}, {"site": "N1", "mean": -2.73, "tensor": [[-2.54, 0, 0.14], [0, -2.51, 0], [0.29, 0, -3.12]]}, {"site": "N2", "mean": -2.82, "tensor": [[-2.46, 0, -0.12], [0, -3.32, 0], [-0.12, 0, -2.67]]}, {"site": "N3", "mean": -2.83, "tensor": [[-3.46, 0, -0.61], [0, -2.31, 0], [-0.52, 0, -2.73]]}, {"site": "N4", "mean": -2.9, "tensor": [[-3.0, 0, 0.45], [0, -3.14, 0], [0.36, 0, -2.57]]}], "infrared_active_frequencies_cm-1": [88, 119, 133, 165, 169, 217, 239, 253, 254, 291, 307, 327, 388, 450, 463, 475, 499, 502, 528, 553, 593, 612, 659, 724], "permittivity_that_each_adds": [1.94, 1.43, 0.97, 0.0, 0.01, 0.14, 0.14, 0.76, 0.0, 0.16, 0.86, 0.05, 0.51, 0.31, 0.9, 0.29, 0.31, 0.32, 0.09, 0.27, 0.48, 0.35, 0.07, 0.01], "other_optical_frequencies_cm-1": [], "highest_polar_longitudinal_frequency_cm-1": 737}, "ground_state": {"method": "r²SCAN", "program": "dft", "energy_above_hull_meV_per_atom": 0, "magnetic_order": "none"}, "notes_on_the_results": {"notes": ["The k-mesh may be coarse for the vibrations. It wasn't refined further, since a small error in their forces would change the static permittivity by under 4%.", "Of the 10.4 that the ions add to the mean permittivity, 1.94 comes from the vibration at 88 cm⁻¹ (kinetic energy 73% Sr and 17% Ga), 1.43 from that at 119 cm⁻¹ (60% Sr, 19% Ga and 14% N) and 0.97 from that at 133 cm⁻¹ (65% Sr and 25% Ga). The polar vibrations' mean frequency, weighted by what each adds and taken over inverse squares, is 152 cm⁻¹.", "The lowest optical vibration's kinetic energy is 73% Sr and 17% Ga, and the highest one's 95% N."]}, "run_times": {"this_property": ["r²SCAN DFPT Γ-point phonons, permittivity and Born charges with their ground state (9 atoms, 144 k-points, further k-points of its own for the field's response): 28 s on 16 vCPUs (AMD EPYC)."]}}